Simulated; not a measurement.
{"formula": "MgZrGe", "space_group": "Pnma", "property": "electric field gradients and quadrupole couplings", "method": {"name": "r²SCAN", "program": "dft", "known_error": "In our tests on 74 crystals, 83 quadrupole couplings of various elements lay typically 10% from the measured ones, and within 25% four times in five, though small ones can be far off."}, "notes": ["The gradients are for atoms at rest. Vzz is the tensor's principal value of largest size. A coupling is the size of eQVzz/h, for the isotope's tabulated quadrupole moment Q (Stone, IAEA, INDC(NDS)-0833, 2021)."], "caution": "Some of these results are doubtful; see the notes after them.", "structure": {"cell": {"a": 6.899, "b": 3.934, "c": 8.377}, "sites": [["Mg", "4c", 0.1449, 0.25, 0.0599], ["Zr", "4c", 0.0324, 0.25, 0.6636], ["Ge", "4c", 0.2594, 0.25, 0.36]], "relaxed_in": "r²SCAN", "starting_structure": "a calculated one from the Alexandria database"}, "values": {"sites": {"Mg": {"Vzz_1e21_V_per_m2": -0.33, "asymmetry": 0.67, "Vzz_axis": "at 77° to its shortest bond (to Ge)", "isotope": "25Mg", "quadrupole_coupling_size_MHz": 1.61, "highest_NQR_line_MHz": 0.45}, "Zr": {"Vzz_1e21_V_per_m2": -1.76, "asymmetry": 0.9, "isotope": "91Zr", "quadrupole_coupling_size_MHz": 7.5, "highest_NQR_line_MHz": 2.02}, "Ge": {"Vzz_1e21_V_per_m2": 6.47, "asymmetry": 0.43, "isotope": "73Ge", "quadrupole_coupling_size_MHz": 30.7, "highest_NQR_line_MHz": 5.03}}}, "ground_state": {"method": "r²SCAN", "program": "dft", "energy_above_hull_meV_per_atom": 59, "magnetic_order": "none"}, "notes_on_the_results": {"notes": ["At Zr and Ge, a coarser mesh of k-points may change the gradient by up to a quarter, or by 0.04 × 10²¹ V/m² where it is small.", "Where the asymmetry is near 1, Vzz's sign and axis say little."]}, "run_times": {"this_property": ["r²SCAN single point with electric field gradients (12 atoms, 840 k-points): 18 s on 16 vCPUs (Intel Xeon).", "r²SCAN single point with electric field gradients (12 atoms, 360 k-points): 34 s on 4 vCPUs (Intel Xeon).", "Together these used 7.1 vCPU-minutes."]}}